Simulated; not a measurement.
{"formula": "C7H5BrCl2O2", "space_group": "P-1", "property": "Bader charges", "method": {"name": "r²SCAN+rVV10, with Bader's analysis of the density", "program": "our DFT code", "known_error": "In our tests on over 100 crystals, our DFT code's and VASP's mean charges of an element differed by 0.01 e in the median, and by about 0.3 e at most, in perchlorates, where our DFT code's match a calculation with all the electrons."}, "notes": ["Sites are numbered by element in the order of the structure's list, and are given only where an element's atoms differ by 0.05 e or more.", "A Bader charge is not an oxidation state: in a salt it's usually smaller, and in an alloy it also counts how the atoms share the space.", "Our own script averages the atoms' charges, and gives any maximum of the density on a bond between two like atoms of a non-metal or metalloid to those atoms.", "The remaining notes are on the crystal's structure and ground state.", "In a crystal of molecules, the gap in r²SCAN+rVV10 was typically 35 to 45% narrower than by G₀W₀ in our tests."], "structure": {"cell": {"a": 8.041, "b": 9.134, "c": 12.02, "alpha": 85.77, "beta": 75.38, "gamma": 80.21}, "sites": [["C", "2i", 0.0052, 0.473, 0.2714], ["C", "2i", 0.0154, 0.2985, 0.4308], ["C", "2i", 0.0199, 0.9456, 0.2372], ["C", "2i", 0.0682, 0.634, 0.6525], ["C", "2i", 0.1631, 0.5147, 0.2733], ["C", "2i", 0.1746, 0.3394, 0.4346], ["C", "2i", 0.1886, 0.9697, 0.0466], ["C", "2i", 0.2041, 0.8519, 0.4974], ["C", "2i", 0.2258, 0.1061, 0.0687], ["C", "2i", 0.2472, 0.4446, 0.3561], ["C", "2i", 0.2619, 0.9091, 0.938], ["C", "2i", 0.3362, 0.1796, 0.9838], ["C", "2i", 0.3723, 0.9847, 0.8543], ["C", "2i", 0.4143, 0.1206, 0.8759], ["H", "2i", 0.0558, 0.1348, 0.7123], ["H", "2i", 0.0628, 0.9466, 0.7649], ["H", "2i", 0.1284, 0.9555, 0.2741], ["H", "2i", 0.1904, 0.663, 0.6586], ["H", "2i", 0.1701, 0.1571, 0.1509], ["H", "2i", 0.16, 0.6679, 0.1543], ["H", "2i", 0.1864, 0.9058, 0.5786], ["H", "2i", 0.2336, 0.9317, 0.4265], ["H", "2i", 0.3109, 0.7586, 0.4879], ["H", "2i", 0.448, 0.7243, 0.182], ["O", "2i", 0.0465, 0.8046, 0.4904], ["O", "2i", 0.0834, 0.8892, 0.1242], ["O", "2i", 0.2384, 0.6165, 0.1997], ["O", "2i", 0.473, 0.8153, 0.2073], ["Br", "2i", 0.4628, 0.4972, 0.356], ["Br", "2i", 0.4749, 0.9063, 0.7081], ["Cl", "2i", 0.1011, 0.4384, 0.8294], ["Cl", "2i", 0.2127, 0.7406, 0.9122], ["Cl", "2i", 0.2796, 0.2549, 0.5365], ["Cl", "2i", 0.3801, 0.3504, 0.012]], "relaxed_in": "r²SCAN+rVV10", "starting_structure": "a measured one from the Crystallography Open Database"}, "values": {"mean_charges_e": {"C": 0.27, "H": 0.18, "O": -1.18, "Br": -0.02, "Cl": -0.22}, "charges_of_unlike_sites_e": {"C1": 0.08, "C2": 0.61, "C3": 0.44, "C4": 0.02, "C5": 0.66, "C6": 0.12, "C7": 0.59, "C8": 0.44, "C9": 0.05, "C10": -0.03, "C11": 0.13, "C12": 0.08, "C13": -0.04, "C14": 0.67, "H1": 0.08, "H2": 0.04, "H3": 0.05, "H4": 0.1, "H5": 0.09, "H6": 0.63, "H7": 0.04, "H8": 0.07, "H9": 0.05, "H10": 0.63}, "mean_basin_volumes_Å3": {"C": 9.1, "H": 5.3, "O": 14.6, "Br": 33.2, "Cl": 28.7}}, "ground_state": {"method": "r²SCAN+rVV10", "program": "our DFT code", "energy_above_hull_meV_per_atom": 275, "magnetic_order": "none"}, "run_times": {"this_property": ["Our DFT code, r²SCAN+rVV10 single point with Bader charges (68 atoms, 60 k-points): 73 s on 16 vCPUs (Intel Xeon)."]}}